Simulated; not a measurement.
{"formula": "SnGeOF2", "space_group": "C2/m", "property": "Bader charges", "method": {"name": "r²SCAN+rVV10, with Bader's analysis of the density", "program": "our DFT code", "known_error": "In our tests on over 100 crystals, our DFT code's and VASP's mean charges of an element differed by 0.01 e in the median, and by about 0.3 e at most, in perchlorates, where our DFT code's match a calculation with all the electrons."}, "notes": ["A Bader charge is not an oxidation state: in a salt it's usually smaller, and in an alloy it also counts how the atoms share the space.", "Our own script averages the atoms' charges, and gives any maximum of the density on a bond between two like atoms of a non-metal or metalloid to those atoms.", "The values leave out spin–orbit coupling.", "The remaining notes are on the crystal's structure and ground state.", "The gap in r²SCAN+rVV10 is typically 20 to 30% too narrow, by our tests."], "structure": {"cell": {"a": 8.972, "b": 7.93, "c": 4.856, "beta": 99.46}, "sites": [["Sn", "4g", 0, 0.2106, 0], ["Ge", "4i", 0.2717, 0, 0.5016], ["O", "4i", 0.1117, 0, 0.2104], ["F", "8j", 0.1771, 0.1693, 0.6989]], "relaxed_in": "r²SCAN+rVV10", "starting_structure": "a calculated one, made by putting other elements into a structure from the Materials Project or the Crystallography Open Database and relaxing it with the learned potential PET-OMat"}, "values": {"mean_charges_e": {"Sn": 1.5, "Ge": 1.42, "O": -1.31, "F": -0.81}, "mean_basin_volumes_Å3": {"Sn": 23.9, "Ge": 19.1, "O": 14.2, "F": 14.0}}, "ground_state": {"method": "r²SCAN+rVV10", "program": "our DFT code", "energy_above_hull_meV_per_atom": 82, "magnetic_order": "none"}, "run_times": {"this_property": ["Our DFT code, r²SCAN+rVV10 single point with Bader charges (10 atoms, 250 k-points): 10 s on 16 vCPUs (AMD EPYC)."]}}